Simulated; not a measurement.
{"formula": "Ca6Sb3P", "space_group": "P2_1/c", "property": "surface energy and band edges", "of": {"face": "(0 0 1)", "terminations": ["half a plane of Ca, with Ca at 0.12 Å and SbP at 0.79 Å beneath it as cut", "half a plane of Ca, with Ca2Sb2 at 1.90 Å beneath it as cut"]}, "method": {"name": "r²SCAN+rVV10 on a slab", "program": "dft"}, "notes": ["The cut leaves half of one plane on each side, and a face that ends in a whole plane can have very different values.", "The slab's two sides differ, so its energy and stress are their means, and any pair of numbers is in the order of the terminations.", "The slab is bare and stoichiometric. A learned potential (PET-OMat) chose its cut and starting positions, from which r²SCAN+rVV10 relaxed it, with its middle held.", "The values leave out spin–orbit coupling.", "The remaining notes are on the crystal's structure and ground state.", "The gap in r²SCAN+rVV10 is typically 20 to 30% too narrow, by our tests."], "caution": "Some of these results are doubtful; see the notes after them.", "structure": {"cell": {"a": 7.567, "b": 8.06, "c": 13.065, "beta": 124.88}, "sites": [["Ca", "4e", 0.1358, 0.1812, 0.4381], ["Ca", "4e", 0.2479, 0.7037, 0.4268], ["Ca", "4e", 0.3985, 0.0689, 0.2601], ["Sb", "2a", 0, 0, 0], ["Sb", "4e", 0.2233, 0.0739, 0.7468], ["P", "2d", 0.5, 0, 0.5]], "relaxed_in": "r²SCAN+rVV10", "starting_structure": "a calculated one from the Alexandria database", "slab": {"atoms": 80, "thickness_A": 21.4, "surface_cell": {"a": 8.06, "b": 15.13, "gamma": 90.0}}}, "values": {"mean_surface_energy_J_per_m2": null, "ionisation_energy_eV": null, "electron_affinity_eV": null}, "ground_state": {"method": "r²SCAN+rVV10", "program": "dft", "energy_above_hull_meV_per_atom": 63, "magnetic_order": "none"}, "notes_on_the_results": {"notes": ["More than 3.5 Å below the face, neighbouring atoms move 0.5 Å against each other as the slab relaxes, so it may no longer be a piece of this crystal. So its figures are unreliable, and none is given as a value.", "The cut breaks 7.4 Ca–Sb (3.03 to 3.53 Å) and 2.5 Ca–P (2.82 to 2.86 Å) bonds per nm², besides 4.1 Ca–Sb (3.80 to 3.97 Å) contacts, for the two new faces together."], "on_the_method": {"known_error": "None applies, since it gives no value."}}, "run_times": {"this_property": ["The learned potential PET-OMat, first guess at the structure, which DFT may not use (20 atoms): 9 s on 4 vCPUs (Intel Xeon).", "The learned potential PET-OMat, screening and relaxations of candidate slabs, 3 runs (at most 128 atoms): from 59 s (1 face) to 11 min (13 faces) on 16 vCPUs (AMD EPYC), summing to 13 min.", "r²SCAN+rVV10 relaxation in a fixed cell, 6 runs (cell with vacuum): from 20 s (40 atoms, 4 k-points, 5 steps) to 2.8 min (80 atoms, 6 k-points, 10 steps) on 16 vCPUs, summing to 8.7 min.", "r²SCAN+rVV10 single point, 15 runs: from 8 s (20 atoms, 3×3×3 k-mesh) to 2.2 min (80 atoms, 8 k-points, cell with vacuum) on 16 vCPUs, summing to 11 min.", "r²SCAN+rVV10 single point, 2 runs (20 atoms): 36 s (18 k-points) and 46 s (24 k-points) on 4 vCPUs (Intel Xeon).", "r²SCAN+rVV10 single point with band energies, 4 runs: from 5 s (20 atoms, 24 k-points, bands at 1 k-point) to 7.4 min (80 atoms, 8 k-points, bands at 17 k-points, cell with vacuum) on 16 vCPUs, summing to 15 min.", "r²SCAN+rVV10 single point with band energies (20 atoms, 12 k-points, bands at 1 k-point): 34 s on 4 vCPUs (Intel Xeon).", "HSE06 single point with band energies (20 atoms, 24 k-points, bands at 3 k-points): 53 s on 32 vCPUs (Intel Xeon).", "HSE06 single point, 2 runs (40 atoms, 4 k-points, cell with vacuum): 55 s to 2.4 min each on 16 vCPUs.", "Together these used 14 vCPU-hours.", "These runs were for 4 cuts of its faces together."]}}